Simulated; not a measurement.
{"formula": "Ca4Ce3PuN8", "space_group": "R-3m", "property": "effective masses", "method": {"name": "r²SCAN without spin–orbit coupling or phonons, as the bare bands' conductivity masses, averaged over each edge's carriers at 300 K", "program": "The DFT code and BoltzTraP2 26.3.1", "known_error": "We have no test on magnets or on bands as narrow as its electrons', whose masses depend strongly on the functional, and whose real carriers often hop as small polarons."}, "notes": ["A carrier's mass is the harmonic mean over directions.", "The distance to the next band is the least at one k-point, among the states within 0.1 eV of the edge.", "The masses are averaged over magnetic domains.", "A density-of-states mass is that of one band with both spins which would hold as many carriers.", "The moments are held in their order, which a real crystal may have lost at 300 K. Another order, even of nearly the same energy, can halve or double a heavy mass.", "The calculated cell is nearly 4 copies of a smaller one. That folds the bands, so the next band can be the same one, brought from another wavevector.", "In reality an actinide's 5f bands are much changed by spin–orbit coupling and by correlation, which are left out, so the figures for any edge that is made of them are only a rough guide.", "The remaining notes are on the crystal's structure and ground state.", "A partly filled 5f shell has several states in r²SCAN, and a calculation can end in one that is up to 0.1 eV per atom above the lowest, with another gap and another ranking of the magnetic orders.", "r²SCAN puts the filled 5f levels of plutonium too high and the empty ones too low, so the real gap may be much wider than r²SCAN's.", "With spin–orbit coupling a gap in r²SCAN is usually too narrow, so it needn't be nearer the real one than the gap without.", "r²SCAN can choose the wrong magnetic order, or give one to a crystal that really has none."], "caution": "Some of these results are doubtful; see the notes after them.", "values": {"electron_mass_mₑ": 27, "electron_masses_by_direction_mₑ": {"in the ab plane": 34, "along c": 18}, "electron_density_of_states_mass_mₑ": 13, "effective_density_of_conduction_states_at_300_K_per_cm3": 1.1e+21, "distance_to_the_next_conduction_band_of_its_spin_eV": 0.0, "distance_to_the_conduction_bottom_of_the_other_spin_eV": 0.1, "hole_mass_mₑ": 1.6, "hole_masses_by_direction_mₑ": {"in the ab plane": 1.2, "along c": 4.4}, "hole_density_of_states_mass_mₑ": 1.4, "effective_density_of_valence_states_at_300_K_per_cm3": 4e+19, "distance_to_the_next_valence_band_of_its_spin_eV": 0.03, "distance_to_the_valence_top_of_the_other_spin_eV": 0.75}, "structure": {"cell": {"a": 7.102, "c": 17.082}, "sites": [["Ca", "3a", 0, 0, 0], ["Ca", "9e", 0.5, 0, 0], ["Ce", "9d", 0.5, 0, 0.5], ["Pu", "3b", 0, 0, 0.5], ["N", "6c", 0, 0, 0.2405], ["N", "18h", 0.1644, 0.8356, 0.5738]], "relaxed_in": "r²SCAN", "starting_structure": "a calculated one from the Alexandria database"}, "ground_state": {"method": "r²SCAN", "program": "dft", "energy_above_hull_meV_per_atom": 1, "magnetic_order": "ferromagnetic", "kind_of_order_is_decided_in_this_method": false}, "notes_on_the_results": {"notes": ["The gap of these bands, 0.82 eV, is well under HSE06's, 1.79, so their edges may be other states than the real ones, or have other shapes.", "The conduction band may be cerium's 4f, which r²SCAN misplaces.", "The remaining notes are on the crystal's structure and ground state.", "The ground state's moments on plutonium are the spins alone, without the orbital moments that spin–orbit coupling brings. The real moments on plutonium, and their order, may be quite different, or they may vanish.", "The magnetic order is undecided, since an order that lay near or below parallel spins in rougher runs has no final run on this structure.", "A distortion to a lower symmetry shifts atoms by up to 0.03 Å, which is averaged out in the structure that is given."]}, "run_times": {"this_property": ["r²SCAN single point with band energies, 5 runs (16 atoms, 162 k-points, spin-polarised): from 98 s (bands at 68 k-points) to 3.4 min (bands at 320 k-points) on 16 vCPUs (Intel Xeon), summing to 14 min.", "BoltzTraP2, band interpolation and Boltzmann transport (16 atoms, 24 bands, 586 irreducible k-points): 12 s on 4 vCPUs (AMD EPYC).", "Together these used 3.7 vCPU-hours."]}}